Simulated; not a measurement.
{"formula": "MgRuO4", "space_group": "Pnc2", "property": "phonon spectrum", "method": {"name": "harmonic phonons by finite displacements in r²SCAN", "program": "The DFT code for the forces and phonopy 4.13 for the interpolation, with our own scripts for the force constants and sums", "known_error": "In our tests on crystals that r²SCAN makes magnetic metals, the highest optical frequency at Γ, without any longitudinal shift, was typically 4% from the measured one and at worst 19% (12 crystals), but it gave a stable ferromagnet (hcp Co) a large imaginary mode in two programs."}, "notes": ["The force constants are from frozen waves at 8 distinct wavevectors, on a superlattice that is at least 8 Å across.", "The electrons are smeared by 0.15 eV, which weakens any anomaly that comes from the Fermi surface.", "The sums over the modes are given whether or not the crystal survives to each temperature, and leave out anharmonicity, thermal expansion, the electrons' part and the spins' part.", "The k-points can move a metal's low modes far: in our tests a denser mesh raised one by half in one metal, and made a large imaginary one real in another.", "The spectrum is that of this magnetic state, and weak moments that the real metal lacks could hide an instability.", "An instability that the Fermi surface causes between the calculated wavevectors could be missed, as could a weak one to a uniform strain.", "The Debye temperature is that of a Debye spectrum with the same mean frequency, and can lie far from the usual one, which rests on the sound waves.", "Wavevectors q are in the reciprocal axes of the conventional cell.", "The remaining notes are on the crystal's structure and ground state.", "Without a U, r²SCAN can turn an insulating oxide or halide with moments into a metal.", "r²SCAN can give a metal moments that are too large, or that the real one lacks, and can choose the wrong order."], "caution": "Some of these results are doubtful; see the notes after them.", "structure": {"cell": {"a": 5.055, "b": 4.494, "c": 5.57}, "sites": [["Mg", "2a", 0, 0, 0], ["Ru", "2b", 0.5, 0, 0.3114], ["O", "4c", 0.1896, 0.2097, 0.2848], ["O", "4c", 0.3478, 0.744, 0.5444]], "relaxed_in": "r²SCAN", "starting_structure": "a calculated one from the Alexandria database"}, "values": {"has_imaginary_modes": null, "highest_frequency_cm-1": 758, "optical_frequencies_at_gamma_cm-1": [18, 164, 168, 218, 235, 247, 256, 279, 283, 308, 311, 327, 330, 335, 351, 362, 407, 407, 416, 424, 461, 473, 479, 490, 504, 536, 559, 573, 614, 659, 678, 688, 728], "frequencies_at_zone_boundary_cm-1": {"q = (1/2, 0, 0)": [76, 81, 153, 168, 200, 201, 211, 220, 220, 253, 261, 275, 284, 316, 334, 344, 345, 360, 363, 376, 392, 399, 456, 460, 473, 474, 477, 501, 547, 557, 571, 597, 627, 677, 697, 758], "q = (0, 1/2, 1/2)": [95, 95, 152, 152, 165, 165, 224, 224, 250, 250, 267, 267, 294, 294, 312, 312, 356, 356, 396, 396, 424, 424, 428, 428, 463, 463, 490, 490, 563, 563, 635, 635, 642, 642, 716, 716], "q = (1/2, 1/2, 1/2)": [101, 101, 154, 154, 197, 197, 207, 207, 229, 229, 277, 277, 294, 294, 325, 325, 353, 353, 379, 379, 414, 414, 454, 454, 468, 468, 490, 490, 554, 554, 643, 643, 651, 651, 689, 689], "q = (0, 0, 1/2)": [111, 111, 136, 136, 201, 201, 220, 220, 263, 263, 268, 268, 301, 301, 304, 304, 351, 351, 377, 377, 429, 429, 441, 441, 466, 466, 480, 480, 539, 539, 642, 642, 671, 671, 690, 690], "q = (1/2, 1/2, 0)": [127, 127, 158, 158, 184, 184, 228, 228, 241, 241, 267, 267, 291, 291, 327, 327, 347, 347, 386, 386, 428, 428, 445, 445, 471, 471, 477, 477, 560, 560, 624, 624, 648, 648, 703, 703], "q = (0, 1/2, 0)": [140, 140, 166, 166, 191, 191, 217, 217, 250, 250, 267, 267, 279, 279, 315, 315, 338, 338, 385, 385, 417, 417, 452, 452, 459, 459, 486, 486, 570, 570, 623, 623, 635, 635, 721, 721], "q = (1/2, 0, 1/2)": [146, 146, 171, 171, 181, 181, 225, 225, 259, 259, 279, 279, 316, 316, 316, 316, 336, 336, 381, 381, 413, 413, 444, 444, 476, 476, 486, 486, 574, 574, 578, 578, 640, 640, 731, 731]}, "dispersion_cm-1": {"(ζ, 0, 0)": {"ζ = 0": [0, 0, 0, 18, 164, 168, 218, 235, 247, 256, 279, 283, 308, 311, 327, 330, 335, 351, 362, 407, 407, 416, 424, 461, 473, 479, 490, 504, 536, 559, 573, 614, 659, 678, 688, 728], "ζ = 1/4*": [51, 55, 112, 128, 166, 194, 209, 228, 238, 240, 260, 290, 299, 321, 338, 339, 348, 350, 356, 385, 401, 404, 441, 472, 475, 476, 481, 501, 540, 557, 582, 587, 649, 678, 690, 746], "ζ = 1/2": [76, 81, 153, 168, 200, 201, 211, 220, 220, 253, 261, 275, 284, 316, 334, 344, 345, 360, 363, 376, 392, 399, 456, 460, 473, 474, 477, 501, 547, 557, 571, 597, 627, 677, 697, 758]}, "(0, ζ, 0)": {"ζ = 0": [0, 0, 0, 18, 164, 168, 218, 235, 247, 256, 279, 283, 308, 311, 327, 330, 335, 351, 362, 407, 407, 416, 424, 461, 473, 479, 490, 504, 536, 559, 573, 614, 659, 678, 688, 728], "ζ = 1/4*": [73, 78, 111, 154, 188, 196, 214, 223, 226, 252, 272, 294, 295, 296, 311, 324, 336, 351, 356, 401, 405, 420, 438, 455, 475, 475, 487, 488, 552, 566, 584, 618, 650, 671, 697, 729], "ζ = 1/2": [140, 140, 166, 166, 191, 191, 217, 217, 250, 250, 267, 267, 279, 279, 315, 315, 338, 338, 385, 385, 417, 417, 452, 452, 459, 459, 486, 486, 570, 570, 623, 623, 635, 635, 721, 721]}, "(0, 0, ζ)": {"ζ = 0": [0, 0, 0, 18, 164, 168, 218, 235, 247, 256, 279, 283, 308, 311, 327, 330, 335, 351, 362, 407, 407, 416, 424, 461, 473, 479, 490, 504, 536, 559, 573, 614, 659, 678, 688, 728], "ζ = 1/4*": [59, 60, 109, 114, 165, 207, 211, 224, 253, 261, 262, 284, 296, 310, 320, 325, 347, 352, 356, 398, 416, 424, 431, 447, 471, 477, 484, 491, 536, 550, 594, 640, 663, 676, 681, 719], "ζ = 1/2": [111, 111, 136, 136, 201, 201, 220, 220, 263, 263, 268, 268, 301, 301, 304, 304, 351, 351, 377, 377, 429, 429, 441, 441, 466, 466, 480, 480, 539, 539, 642, 642, 671, 671, 690, 690]}}, "density_of_states": {"bin_width_cm-1": 40, "percent_of_modes": [0, 1, 3, 5, 6, 8, 8, 9, 9, 5, 7, 10, 5, 3, 4, 4, 5, 3, 2]}, "mean_frequency_cm-1": 382, "mean_frequency_by_element_cm-1": {"Mg": 308, "Ru": 247, "O": 434}, "debye_temperature_of_the_mean_frequency_K": 733, "widest_gap_cm-1": 32, "branch_groups": [{"branches": 28, "range_cm-1": [0, 504], "kinetic_energy_percent": {"O": 59, "Mg": 21, "Ru": 20}}, {"branches": 8, "range_cm-1": [536, 758], "kinetic_energy_percent": {"O": 93}}], "zero_point_energy_meV_per_atom": 71.1, "vibrational_free_energy_meV_per_atom": {"50 K": 71, "100 K": 70, "200 K": 64, "298 K": 50, "600 K": -26, "1000 K": -182}, "vibrational_entropy_J_per_K_mol_atoms": {"50 K": 0.6, "100 K": 2.9, "200 K": 9.8, "298 K": 16.4, "600 K": 31.2, "1000 K": 43.3}, "isochoric_heat_capacity_J_per_K_mol_atoms": {"50 K": 1.5, "100 K": 6.0, "200 K": 14.2, "298 K": 18.6, "600 K": 23.0, "1000 K": 24.2}, "isochoric_specific_heat_at_298_K_J_per_g_K": 0.589, "mean_on_site_force_constant_N_per_m": {"Mg": 150, "Ru": 520, "O": 203}, "rms_displacement_along_one_axis_at_298_K_Å": null, "rms_displacement_along_one_axis_at_0_K_Å": null, "rms_displacement_by_axis_at_298_K_Å": null}, "ground_state": {"method": "r²SCAN", "program": "dft", "energy_above_hull_meV_per_atom": 76, "magnetic_order": "antiferromagnetic"}, "notes_on_the_results": {"notes": ["No mode is imaginary at the wavevectors that were calculated. Between them the interpolation dips to 28i cm⁻¹ in a few modes, which is probably its own error. Calculated directly at q = (0, 1/8, 0), where it gave 11i, the lowest mode is 40 cm⁻¹.", "The zone's boundary is listed only where a wave doubles the cell. The softest mode there has 86% of its kinetic energy on Ru and 14% on O, and moves the atoms mostly along c. Ru moves furthest.", "The displacements are unsettled and may be far off, and the sums at 50 to 200 K are less sure than the rest, since they rest on the longest waves, which the interpolation makes too soft.", "A mode at Γ or on the zone's boundary is too soft, beside the calculation's noise, to be sure of its frequency or that it's real.", "It's calculated as a metal, without LO–TO splitting, so if the real crystal has a gap, the top of each band of modes may be too low.", "The forces are those of its calculated antiferromagnetic order at 0 K.", "The dispersion's lines are in the reciprocal axes of the conventional cell, and run from Γ up to the wave that doubles the primitive cell. A point with * is interpolated, which is least sure for the lowest branches, and can make a real mode imaginary. On a superlattice under 10 Å across, a low mode with * can be off by half or more, as one was in our test of HfVGe. Here the interpolation may well make the lowest modes too soft.", "The remaining notes are on the crystal's structure and ground state.", "The ground state leaves out spin–orbit coupling, which is strong on Ru, and can change or remove the moments, and with them the order and any gap."]}, "run_times": {"this_property": ["r²SCAN single point, 96 runs (spin-polarised): from 23 s (12 atoms, 512 k-points) to 8.6 min (96 atoms, 64 k-points) on 16 vCPUs (AMD EPYC), summing to 2.9 h.", "phonopy, phonon spectrum and thermal properties from given force constants (12 atoms): 1 s on 4 vCPUs (Intel Xeon).", "phonopy, phonon density of states from given force constants (12 atoms): 2 s on 4 vCPUs (Intel Xeon).", "phonopy, phonon dispersion from given force constants (12 atoms): 2 s on 4 vCPUs (Intel Xeon).", "Together these used 47 vCPU-hours."]}}